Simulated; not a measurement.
{"formula": "Nb5N6", "space_group": "P6_3/mcm", "property": "plasma frequency and Fermi velocity", "method": {"name": "r²SCAN", "program": "The DFT code and BoltzTraP2 26.3.1", "known_error": "In our tests on 28 metals, its plasma frequencies missed the measured ones by 13% in the median and were mostly too high, most of all in the magnets Fe and FeSn, at 1.7 and 2.6 times the measured."}, "notes": ["BoltzTraP2 interpolated the bands from 455 irreducible k-points. The sums over the Fermi surface are at 300 K, without spin–orbit coupling. The plasma frequency is Drude's, unscreened. All electrons are taken to have one mean free path λ, which isn't calculated. Correlations that make electrons heavier are left out."], "structure": {"cell": {"a": 5.21, "c": 10.405}, "sites": [["Nb", "4d", "1/3", "2/3", 0], ["Nb", "6g", 0.3244, 0, 0.25], ["N", "12k", 0.3414, 0, 0.6221]], "relaxed_in": "r²SCAN", "starting_structure": "a measured one from the Crystallography Open Database"}, "values": {"plasma_frequency_eV": 2.74, "rms_fermi_velocity_1e5_m_per_s": 2.72, "resistivity_times_mean_free_path_1e-16_ohm_m2": 18.7, "lowest_plasma_frequency_eV": 2.64, "highest_plasma_frequency_eV": 2.95, "resistivity_times_mean_free_path_along_best_axis_1e-16_ohm_m2": 15.6, "resistivity_times_mean_free_path_along_worst_axis_1e-16_ohm_m2": 20.8}, "ground_state": {"method": "r²SCAN", "program": "dft", "energy_above_hull_meV_per_atom": 0, "magnetic_order": "none"}, "notes_on_the_results": {"notes": ["The plasma frequency is 2.64 eV in the ab plane and 2.95 along c, with a root mean square of 2.74.", "The resistivity times λ is 20.8 × 10⁻¹⁶ Ω m² in the ab plane and 15.6 along c, with a harmonic mean of 18.7."]}, "run_times": {"this_property": ["r²SCAN single point with band energies, 7 runs (22 atoms, 256 k-points): from 8 s (bands at 36 k-points) to 51 s (bands at 320 k-points) on 16 vCPUs, summing to 3.2 min.", "BoltzTraP2, band interpolation and Boltzmann transport, 4 runs (22 atoms, 7 bands): from 3 s (36 irreducible k-points) to 5 s (455 irreducible k-points) on 4 vCPUs (AMD EPYC), summing to 15 s.", "Together these used 53 vCPU-minutes."]}}